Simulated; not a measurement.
{"series": "one dangling bond's passivants (at H164, a dangling bond on N, backed by three Ga) in a stack of Si₃N₄ on the polar faces of GaN, by the passivant", "what_changes": "the passivant", "about": "These values are gathered from the members' own records, and the series may have further members that aren't given here. A pair of members is compared in the methods that have both. The methods disagree on it if two put it in opposite orders, each by more than any stated margin, and it's otherwise too close to tell if one is within that margin. Signs are counted likewise. A percentage is null where the mean size is within the margin. Agreement between methods doesn't show that they're right.", "quantities": [{"quantity": "the binding energy against the free atoms or radicals, in eV, with the Fermi level at mid-gap in GaN", "methods_and_checks": ["Plane-wave PAW DFT, with waves that fade out about a cutoff of 510 eV and end at 561, the one k-point (¼, ¼, ¼) and 0.01 eV of Gaussian smearing. The meta-GGA r²SCAN and the screened hybrid HSE06 each relaxed all the atoms, at a fixed lattice. The learned potential PET-MAD proposed the forms. Each defect is in its lowest held charge, and a group such as OH is whole unless a note says otherwise. A layer's band edges are calculated apart, in the same functional on a k-mesh, and lined up by the potential at its inner atoms. They are the bulk material's, and lack a thin layer's confinement, though a monolayer's are those of the lone sheet. A crystal's have r²SCAN's shift from spin–orbit coupling, which nothing else has, and a glass's lie in the tails of its bands. Against 10 measured activation energies of H₂'s reaction with dangling bonds and of the H's loss, with zero-point terms, HSE06 was 0.35 eV off on average (16% of their size). That missed our marks, but beat predicting no change between like cases. The others' mean misses were: HISS 0.36 eV (17%), r²SCAN 0.39 eV (18%). At the Si and Ge of a channel, its barriers counted from H₂ in the gas were on average 0.33 eV too low (21%), and its energies to free an H atom 0.48 eV too high (18%). Some of the measured barriers count from H₂ dissolved in the oxide, which could move that first error by 0.1 eV (6%) either way. Those are all in Si, SiGe, SiC or SiO₂, and no other material's, passivant's or step's energy was checked. r²SCAN's anharmonic X–H stretches were on average 2.6% from 12 measured ones, some of them on free surfaces. That failed our check, as it did no better between like cases than predicting no change. Against 10 measured levels of dangling bonds at Si and SiC under SiO₂, HSE06 was 0.58 eV off on average (28% of the gap). That failed our check, as it did no better between like cases than predicting no change. On Si its +1/0 levels were on average 0.31 eV too low (28%), and its 0/−1 levels 0.13 eV too high (12%). On SiC those of a C adatom over a second-layer C, which may not be the measured centre, were 2.01 eV too high (62%). On the hollow site, which was tried afterwards, its +1/0 level was 0.43 eV too low (13%), and its 0/−1 level 0.92 eV too high (28%). Against 46 measured levels of main-group defects in bulk crystals, placed in the middle of such stacks' channels, HSE06 gave a value for 43, and was 0.13 eV off on average (7% of the gap). That missed our marks, but beat predicting no change between like cases. Against 24 measured levels of transition metals placed likewise, HSE06 was 0.18 eV off on average (13% of the gap). That passed our check. Against 9 measured levels in insulators, which are less surely assigned, HSE06 gave a value for 7, and was 0.54 eV off on average (8% of the insulator's calculated gap), mostly too low. That missed our marks, but beat predicting no change between like cases. Against 36 measured valence offsets at insulators, HSE06 was 0.73 eV off on average (36% of their size), mostly too low. That missed our marks, but beat predicting no change between like cases. HSE06's isotropic hyperfine couplings were a median of 22% from 9 measured ones. That missed our marks, but beat predicting no change between like cases. For Si₃N₄ on the polar faces of GaN, the HSE06 barrier for holes from amorphous Si₃N₄ into GaN, at its (0001) face, is 0.10 eV (23%) over the median of 4 laboratories' measurements, which span 1.6 eV. For Si₃N₄ on the polar faces of GaN, the HSE06 barrier for holes from GaN into amorphous Si₃N₄, at its (000-1) face, is 0.51 eV (11% of the latter layer's calculated gap) under the median of 2 laboratories' measurements. At the nitride's K centre (a dangling bond on Si with three N behind it), HSE06 had the neutral's spin on that Si, as measured, at 6 of 6 sites, and the measured negative U at 2 of 6 sites (with no value at 1). The mean of its two levels was 1.22 eV too low (27% of the gap). This is no independent check. "], "members": [{"member": "F", "note": "At mid-gap HSE06 has the charge −1 when bare, and −1 with the passivant. The stack was built round an H atom at this site, so a larger passivant may have less room than one that was there as the insulator grew. In HSE06's charge −1 the passivant has left the defect's own atoms, and bonds to Si216. In HSE06's charge −2 the passivant has left the defect's own atoms, and bonds to Si216. With the passivant: In HSE06's charge −1 and −2 every held start rebonded, so that the defect left the site at which it was made, or spread into the glass. A level to a charge that stayed includes that rearrangement, which needn't be undone when the carrier returns. With the passivant: In r²SCAN charge 0 lies 0.54 eV lower, by its relaxation alone, once the defect has moved to a site nearby, which isn't counted here.", "HSE06": 3.07, "HISS": 3.25, "r²SCAN": 3.37}, {"member": "H", "note": "At mid-gap HSE06 has the charge −1 when bare, and 0 with the passivant.", "HSE06": 4.7, "HISS": 4.75, "r²SCAN": 4.54}], "agreement": {"margin": 0.05, "all methods": {"on_each_member's_sign": {"agree": 2, "disagree": 0}, "on_each_pair's_order": {"agree": 1, "disagree": 0}}, "HISS against HSE06": {"on_each_member's_sign": {"agree": 2, "disagree": 0}, "on_each_pair's_order": {"agree": 1, "disagree": 0}, "mean_difference": 0.115, "mean_absolute_difference_as_percent_of_the_mean_size": 3.0, "mean_absolute_difference_in_changes_between_members_as_percent_of_their_mean_size": 8.0}, "r²SCAN against HSE06": {"on_each_member's_sign": {"agree": 2, "disagree": 0}, "on_each_pair's_order": {"agree": 1, "disagree": 0}, "mean_difference": 0.07, "mean_absolute_difference_as_percent_of_the_mean_size": 5.9, "mean_absolute_difference_in_changes_between_members_as_percent_of_their_mean_size": 28.2}}}, {"quantity": "the energy that passivation takes up, in eV, with atoms exchanged with their elements and the Fermi level at mid-gap in GaN", "methods_and_checks": ["Plane-wave PAW DFT, with waves that fade out about a cutoff of 510 eV and end at 561, the one k-point (¼, ¼, ¼) and 0.01 eV of Gaussian smearing. The meta-GGA r²SCAN and the screened hybrid HSE06 each relaxed all the atoms, at a fixed lattice. The learned potential PET-MAD proposed the forms. Each defect is in its lowest held charge, and a group such as OH is whole unless a note says otherwise. A layer's band edges are calculated apart, in the same functional on a k-mesh, and lined up by the potential at its inner atoms. They are the bulk material's, and lack a thin layer's confinement, though a monolayer's are those of the lone sheet. A crystal's have r²SCAN's shift from spin–orbit coupling, which nothing else has, and a glass's lie in the tails of its bands. Against 10 measured activation energies of H₂'s reaction with dangling bonds and of the H's loss, with zero-point terms, HSE06 was 0.35 eV off on average (16% of their size). That missed our marks, but beat predicting no change between like cases. The others' mean misses were: HISS 0.36 eV (17%), r²SCAN 0.39 eV (18%). At the Si and Ge of a channel, its barriers counted from H₂ in the gas were on average 0.33 eV too low (21%), and its energies to free an H atom 0.48 eV too high (18%). Some of the measured barriers count from H₂ dissolved in the oxide, which could move that first error by 0.1 eV (6%) either way. Those are all in Si, SiGe, SiC or SiO₂, and no other material's, passivant's or step's energy was checked. r²SCAN's anharmonic X–H stretches were on average 2.6% from 12 measured ones, some of them on free surfaces. That failed our check, as it did no better between like cases than predicting no change. Against 10 measured levels of dangling bonds at Si and SiC under SiO₂, HSE06 was 0.58 eV off on average (28% of the gap). That failed our check, as it did no better between like cases than predicting no change. On Si its +1/0 levels were on average 0.31 eV too low (28%), and its 0/−1 levels 0.13 eV too high (12%). On SiC those of a C adatom over a second-layer C, which may not be the measured centre, were 2.01 eV too high (62%). On the hollow site, which was tried afterwards, its +1/0 level was 0.43 eV too low (13%), and its 0/−1 level 0.92 eV too high (28%). Against 46 measured levels of main-group defects in bulk crystals, placed in the middle of such stacks' channels, HSE06 gave a value for 43, and was 0.13 eV off on average (7% of the gap). That missed our marks, but beat predicting no change between like cases. Against 24 measured levels of transition metals placed likewise, HSE06 was 0.18 eV off on average (13% of the gap). That passed our check. Against 9 measured levels in insulators, which are less surely assigned, HSE06 gave a value for 7, and was 0.54 eV off on average (8% of the insulator's calculated gap), mostly too low. That missed our marks, but beat predicting no change between like cases. Against 36 measured valence offsets at insulators, HSE06 was 0.73 eV off on average (36% of their size), mostly too low. That missed our marks, but beat predicting no change between like cases. HSE06's isotropic hyperfine couplings were a median of 22% from 9 measured ones. That missed our marks, but beat predicting no change between like cases. For Si₃N₄ on the polar faces of GaN, the HSE06 barrier for holes from amorphous Si₃N₄ into GaN, at its (0001) face, is 0.10 eV (23%) over the median of 4 laboratories' measurements, which span 1.6 eV. For Si₃N₄ on the polar faces of GaN, the HSE06 barrier for holes from GaN into amorphous Si₃N₄, at its (000-1) face, is 0.51 eV (11% of the latter layer's calculated gap) under the median of 2 laboratories' measurements. At the nitride's K centre (a dangling bond on Si with three N behind it), HSE06 had the neutral's spin on that Si, as measured, at 6 of 6 sites, and the measured negative U at 2 of 6 sites (with no value at 1). The mean of its two levels was 1.22 eV too low (27% of the gap). This is no independent check. "], "members": [{"member": "F", "note": "At mid-gap HSE06 has the charge −1 when bare, and −1 with the passivant. The stack was built round an H atom at this site, so a larger passivant may have less room than one that was there as the insulator grew. In HSE06's charge −1 the passivant has left the defect's own atoms, and bonds to Si216. In HSE06's charge −2 the passivant has left the defect's own atoms, and bonds to Si216. With the passivant: In HSE06's charge −1 and −2 every held start rebonded, so that the defect left the site at which it was made, or spread into the glass. A level to a charge that stayed includes that rearrangement, which needn't be undone when the carrier returns. With the passivant: In r²SCAN charge 0 lies 0.54 eV lower, by its relaxation alone, once the defect has moved to a site nearby, which isn't counted here.", "HSE06": -2.29, "HISS": -2.6, "r²SCAN": -2.51}, {"member": "H", "note": "At mid-gap HSE06 has the charge −1 when bare, and 0 with the passivant.", "HSE06": -2.43, "HISS": -2.48, "r²SCAN": -2.21}, {"member": "O in place of the N", "note": "At mid-gap HSE06 has the charge −1 when bare, and 0 with the passivant. ", "HSE06": -4.29, "HISS": -4.37, "r²SCAN": -4.11}, {"member": "S in place of the N", "note": "At mid-gap HSE06 has the charge −1 when bare, and 0 with the passivant.", "HSE06": -1.9, "HISS": -1.97, "r²SCAN": -1.62}, {"member": "Se in place of the N", "note": "At mid-gap HSE06 has the charge −1 when bare, and 0 with the passivant. With the passivant: In HSE06's charge +2 every held start rebonded, so that the defect left the site at which it was made, or spread into the glass. A level to a charge that stayed includes that rearrangement, which needn't be undone when the carrier returns. ", "HSE06": -1.29, "HISS": -1.36, "r²SCAN": -0.98}], "agreement": {"margin": 0.05, "all methods": {"on_each_member's_sign": {"agree": 5, "disagree": 0}, "on_each_pair's_order": {"agree": 9, "disagree": 1}}, "HISS against HSE06": {"on_each_member's_sign": {"agree": 5, "disagree": 0}, "on_each_pair's_order": {"agree": 9, "disagree": 1}, "mean_difference": -0.116, "mean_absolute_difference_as_percent_of_the_mean_size": 4.8, "mean_absolute_difference_in_changes_between_members_as_percent_of_their_mean_size": 8.1}, "r²SCAN against HSE06": {"on_each_member's_sign": {"agree": 5, "disagree": 0}, "on_each_pair's_order": {"agree": 9, "disagree": 1}, "mean_difference": 0.154, "mean_absolute_difference_as_percent_of_the_mean_size": 9.9, "mean_absolute_difference_in_changes_between_members_as_percent_of_their_mean_size": 17.8}}}]}